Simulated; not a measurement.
{"formula": "RbMgBe3F9", "space_group": "P-6c2", "property": "band gap", "method": {"name": "HSE06, without phonons or spin–orbit coupling, but for the values that name the coupling", "program": "dft"}, "values": {"band_gap_eV": 9.57, "gap_type": "indirect", "valence_top_at": "M", "conduction_bottom_at": "Γ", "least_direct_gap_eV": 9.66, "least_direct_gap_at": "Γ", "band_gap_with_spin_orbit_eV": 9.57}, "structure": {"cell": {"a": 6.64, "c": 9.597}, "sites": [["Rb", "2a", 0, 0, 0], ["Mg", "2c", "1/3", "2/3", 0], ["Be", "6k", 0.4558, 0.0534, 0.25], ["F", "6k", 0.423, 0.2742, 0.25], ["F", "12l", 0.0861, 0.4271, 0.1184]], "relaxed_in": "r²SCAN", "starting_structure": "a guess, made by putting other elements into another crystal's structure, and relaxing or resizing it with learned potentials"}, "ground_state": {"method": "r²SCAN", "program": "dft", "energy_above_hull_meV_per_atom": 0, "band_gap_eV": 8.16, "magnetic_order": "none"}, "notes_on_the_results": {"notes": ["Spin–orbit coupling doesn't change the gap in r²SCAN on this structure, and so is taken not to change HSE06's."], "on_the_method": {"known_error": "In our tests on 19 halides to which it gave over 6 eV, HSE06 was 2 eV narrower than the measured gap on average."}}, "run_times": {"this_property": ["HSE06 single point with band energies (28 atoms, 18 k-points, bands at 2 k-points): 38 s on 16 vCPUs (Intel Xeon).", "r²SCAN+SOC single point with band energies (28 atoms, 48 k-points, with a search for the band edges over many further k-points): 77 s on 16 vCPUs (Intel Xeon).", "Together these used 31 vCPU-minutes.", "Of these, the runs added for a study of the band edges with spin–orbit coupling (methods run: r²SCAN+SOC) used 21 vCPU-minutes.", "A calculation may also rest on runs that weren't added for it."]}}